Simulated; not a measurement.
{"formula": "SrRuF6", "space_group": "P-1", "property": "electric field gradients and quadrupole couplings", "method": {"name": "r²SCAN", "program": "dft", "known_error": "In our tests on 74 crystals, none a known magnet or with a U, 83 quadrupole couplings lay typically 10% from the measured ones, but small ones can be far off, and in four salts with nearly degenerate d orbitals Fe's Mössbauer splittings were mostly 1.6 to 3 times too large."}, "notes": ["The gradients are for atoms at rest. Vzz is the tensor's principal value of largest size. A coupling is the size of eQVzz/h, for the isotope's tabulated quadrupole moment Q (Stone, IAEA, INDC(NDS)-0833, 2021). A site's number counts its element's sites in the structure's order.", "The gradients are those of the magnetic state, whose order, uneven filling of the orbitals or slight distortion can give a site a gradient or an asymmetry that the structure's symmetry forbids. Where it makes a site's atoms differ, the largest is given. An NQR line leaves out the hyperfine field of that order, which would split it.", "The remaining notes are on the crystal's structure and ground state.", "r²SCAN can choose the wrong magnetic order, or give one to a crystal that really has none."], "caution": "The crystal's structure or ground state is in some doubt; see the notes after the results.", "structure": {"cell": {"a": 4.637, "b": 4.672, "c": 4.894, "alpha": 97.51, "beta": 97.85, "gamma": 98.33}, "sites": [["Sr", "1a", 0, 0, 0], ["Ru", "1h", 0.5, 0.5, 0.5], ["F", "2i", 0.1634, 0.2628, 0.573], ["F", "2i", 0.2541, 0.5612, 0.1649], ["F", "2i", 0.4369, 0.8401, 0.7456]], "relaxed_in": "r²SCAN", "starting_structure": "a calculated one, made by putting other elements into a structure from the Materials Project or the Crystallography Open Database and relaxing it with the learned potential PET-OMat"}, "values": {"sites": {"Sr": {"Vzz_1e21_V_per_m2": 3.44, "asymmetry": 0.41, "isotope": "87Sr", "quadrupole_coupling_size_MHz": 25.4, "highest_NQR_line_MHz": 4.17}, "Ru": {"Vzz_1e21_V_per_m2": 22.3, "asymmetry": 0.05, "Vzz_axis": "at 17° to its shortest bond (to F)", "isotope": "101Ru", "quadrupole_coupling_size_MHz": 248, "highest_NQR_line_MHz": 74.3}, "F1": {"Vzz_1e21_V_per_m2": 11.9, "asymmetry": 0.24}, "F2": {"Vzz_1e21_V_per_m2": 13.4, "asymmetry": 0.31}, "F3": {"Vzz_1e21_V_per_m2": 13.6, "asymmetry": 0.51}}}, "ground_state": {"method": "r²SCAN", "program": "dft", "energy_above_hull_meV_per_atom": 0, "magnetic_order": "antiferromagnetic", "kind_of_order_is_decided_in_this_method": false}, "notes_on_the_results": {"notes": ["By Löwdin's projections, Ru's d orbitals hold 5.87 electrons, and dxy + dx²−y² − (dxz + dyz)/2 − dz² is +0.69, with z along the axis of Vzz. These counts move charge from anions to cations, so they compare only between sites with like neighbours, and to about 0.03 electron. A positive imbalance makes Vzz more positive, but uneven p orbitals, which aren't counted, often outweigh it.", "The remaining notes are on the crystal's structure and ground state.", "The crystal's relaxation began in space group R-3 with 8 atoms in the primitive cell, and didn't keep that symmetry.", "The magnetic order is undecided, since the lowest states are too close to rank with confidence.", "Without a U, the gap in r²SCAN of a compound with moments on an open d shell can be several times too narrow.", "The ground state leaves out spin–orbit coupling, which is strong on Ru, and can change or remove the moments, and with them the order and any gap."]}, "run_times": {"this_property": ["r²SCAN single point with electric field gradients (16 atoms, 216 k-points, spin-polarised): 23 s on 16 vCPUs (AMD EPYC).", "r²SCAN single point (16 atoms, 216 k-points, spin-polarised): 30 s on 16 vCPUs (AMD EPYC).", "Together these used 14 vCPU-minutes."]}}